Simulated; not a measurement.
{"formula": "YAu2Zn", "space_group": "Pnma", "property": "relaxed structure and formation energy", "method": {"name": "r²SCAN", "program": "our DFT code", "known_error": "On alloys and other crystals with few anions or none in our tests, it missed measured formation enthalpies by 0.05 eV per atom and volumes by 1.5% on average. Its competing phases and elements may have used any of our builds. Put on one zero, their energies agreed within 0.13 meV per atom in nine of ten, but about one magnetic run in fifty ended in another state."}, "notes": ["A learned potential took the relaxation's first steps, and DFT finished it. No distortion of lower symmetry was looked for, except any that an order of spins or orbitals brings, so the crystal may be unstable against one.", "The values with spin–orbit coupling rest on a further run, with no atom moved. All the others leave it out. In our tests on six compounds, our DFT code and VASP differed by 0.01 eV per atom on average in the coupling's effect on the formation energy.", "The hull is built from a list of measured and predicted phases of these elements, in the same method. Most of those were relaxed by a learned potential and then loosely by DFT, which in a few left the potential's cell as it was.", "In our tests the cohesive energies of 22 transition metals missed by 0.4 eV per atom on average, and a compound carries its elements' errors in proportion.", "The states at the Fermi level are averaged over about 0.1 eV.", "A label such as Au1 counts that element's sites, in the structure's order.", "The formation energy is relative to hcp Y (ferromagnetic in r²SCAN, unlike the real metal; the moments lower that metal by about 40 meV per Y atom), fcc Au and hcp Zn."], "structure": {"cell": {"a": 7.251, "b": 4.361, "c": 10.005}, "sites": [["Y", "4c", 0.2316, 0.25, 0.1743], ["Au", "4c", 0.064, 0.25, 0.8552], ["Au", "4c", 0.2404, 0.25, 0.471], ["Zn", "4c", 0.4376, 0.25, 0.8875]], "relaxed_in": "r²SCAN", "before_relaxation": {"source": "a calculated one from the Alexandria database", "space_group": "Pnma", "cell": {"a": 7.339, "b": 4.36, "c": 10.167}, "sites": [["Y", "4c", 0.2385, 0.25, 0.1764], ["Au", "4c", 0.0602, 0.25, 0.858], ["Au", "4c", 0.2384, 0.25, 0.4728], ["Zn", "4c", 0.4366, 0.25, 0.8844]]}}, "values": {"formation_energy_eV_per_atom": -0.697, "energy_above_hull_meV_per_atom": 31, "cohesive_energy_eV_per_atom": 3.81, "band_gap_eV": 0.0, "states_at_fermi_level_per_eV_per_atom": 0.55, "unenhanced_sommerfeld_coefficient_mJ_per_K2_per_mol_of_atoms": 1.3, "density_g_per_cm3": 11.51, "volume_Å3_per_atom": 19.77, "magnetic_order": "none", "formation_energy_with_spin_orbit_eV_per_atom": -0.723, "band_gap_with_spin_orbit_eV": 0.0, "states_at_fermi_level_with_spin_orbit_per_eV_per_atom": 0.53, "dimensions_of_bonding": 3, "is_polar": false, "nearest_neighbours_Å": {"Au–Zn": 2.59, "Y–Au": 2.97}, "neighbours": {"Y": "8 Au at 2.97 to 3.42 Å and 5 Zn (1 at 3.24, 2 at 3.29 and 2 at 3.30 Å)", "Au1": "2 Zn at 2.59 and 2.73 Å, 3 Au (2 at 2.85 and 1 at 2.92 Å) and 5 Y (2 at 3.07, 2 at 3.20 and 1 at 3.42 Å)", "Au2": "3 Zn (1 at 2.61 and 2 at 2.67 Å), 3 Au (2 at 2.85 and 1 at 2.92 Å) and 3 Y (1 at 2.97 and 2 at 2.99 Å)", "Zn": "5 Au at 2.59 to 2.73 Å, 5 Y (1 at 3.24, 2 at 3.29 and 2 at 3.30 Å) and 2 Zn at 3.26 Å"}, "shortest_distances_of_other_pairs_Å": {"Y–Y": 3.93}, "lowest_mixture_of_other_formulas": [{"formula": "YAu2", "space_group": "I4/mmm", "share_of_atoms": 0.5, "formation_energy_eV_per_atom": -0.919, "structure_is_from": "the Materials Project"}, {"formula": "YAu2Zn3", "space_group": "P6/mmm", "share_of_atoms": 0.5, "formation_energy_eV_per_atom": -0.538, "structure_is_from": "OQMD"}], "energy_above_that_mixture_meV_per_atom": 31}, "notes_on_the_results": {"notes": ["Another structure of this formula, one built by analogy with a form of SmAu₂Zn, in space group Fm-3m, lies 42 meV per atom above the crystal.", "No lower state came from starting with parallel or opposed spins."]}, "run_times": {"relaxation_and_ground_state": ["The learned potential PET-MAD, first guess at the structure, which DFT may not use (16 atoms): 10 s on 4 vCPUs (AMD EPYC).", "Our DFT code, r²SCAN single point, 3 runs (16 atoms): from 35 s (96 k-points, light settings) to 56 s (36 k-points, spin-polarised) on 4 vCPUs (Intel Xeon), summing to 2.2 min.", "Our DFT code, r²SCAN single point, 9 runs: from 6 s (16 atoms, 96 k-points, spin-polarised, light settings) to 68 s (32 atoms, 60 k-points, spin-polarised, light settings) on 16 vCPUs, summing to 3.1 min.", "Our DFT code, r²SCAN relaxation, 2 runs (16 atoms): 41 s (288 k-points, 7 steps) and 48 s (126 k-points, 10 steps) on 16 vCPUs (Intel Xeon).", "Our DFT code, r²SCAN single point with band energies (16 atoms, 144 k-points, bands at 156 k-points): 31 s on 16 vCPUs (Intel Xeon).", "Our DFT code, r²SCAN single point with density of states (16 atoms, 72 k-points, 576-point k-mesh for the density of states): 21 s on 16 vCPUs (Intel Xeon).", "Our DFT code, r²SCAN+SOC single point with density of states (16 atoms, 72 k-points, 576-point k-mesh for the density of states): 82 s on 16 vCPUs (Intel Xeon).", "Together these used 2.0 vCPU-hours."]}}